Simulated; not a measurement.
{"formula": "Ba3Lu4O9", "space_group": "R3", "property": "vacancy", "of": {"defect": "O vacancy", "site": ["O", "9b", 0.1134, 0.7646, 0.4683], "charge": 0}, "method": {"name": "r²SCAN supercell, relaxed in a fixed cell", "program": "dft", "known_error": "In 25 pure metals the vacancy's energy was 0.3 eV from the measured one on average and up to 1.1 eV off, and O's in twelve oxides 0.8 eV and up to 1.9; no alloy or metallic compound was checked, and of magnetic compounds only two oxides, whose O vacancies were 0.3 and 0.9 eV too high."}, "notes": ["It is in a supercell of 64 atoms that repeats every 10.8 Å.", "In the compound the chemical potential of O is at most its element's, and wherever it is lower, the vacancy costs less by as much.", "Only the neutral defect was calculated, though in a crystal with a gap a charged one may cost less.", "An element's sites are numbered in the order in which the structure lists them.", "The remaining notes are on the crystal's structure and ground state.", "The gap in r²SCAN is typically 20 to 30% too narrow, by our tests."], "values": {"formation_energy_with_its_atom_put_in_its_element_eV": 6.61, "the_same_with_no_atom_moved_eV": 6.72, "element_as": "O₂ molecules", "change_of_net_moment_muB": 0.0}, "structure": {"cell": {"a": 5.999, "c": 24.866}, "sites": [["Ba", "3a", 0, 0, 0], ["Ba", "3a", 0, 0, 0.1617], ["Ba", "3a", 0, 0, 0.5829], ["Lu", "3a", 0, 0, 0.2987], ["Lu", "3a", 0, 0, 0.4233], ["Lu", "3a", 0, 0, 0.7373], ["Lu", "3a", 0, 0, 0.8623], ["O", "9b", 0.0009, 0.5412, 0.5808], ["O", "9b", 0.0137, 0.443, 0.0247], ["O", "9b", 0.1134, 0.7646, 0.4683]], "relaxed_in": "r²SCAN", "starting_structure": "a calculated one from the Materials Project"}, "ground_state": {"method": "r²SCAN", "program": "dft", "energy_above_hull_meV_per_atom": 0, "magnetic_order": "none"}, "notes_on_the_results": {"notes": ["Of the sites that DFT relaxed, the cheapest is O3.", "Relaxing moves the nearest atoms: 3 Lu by 0.05 Å outwards on average.", "The crystal's gap in r²SCAN is 3.95 eV, and the vacancy leaves 2.0 electrons in it, about 2.7 eV above the valence band.", "A learned potential (PET-OMat) gave DFT its first guesses, and found no other low minimum by pushing the atoms around this vacancy. Also relaxed: O2, 0.07 eV higher (its largest move is Ba's 0.12 Å and its highest filled level lies about 2.7 eV above the valence band); O1, 0.15 eV higher (its largest move is Ba's 0.20 Å and its highest filled level lies about 2.8 eV above the valence band)."]}, "run_times": {"this_property": ["The learned potential PET-OMat, relaxations of a supercell with a vacancy (63 atoms, 3 defect positions): 50 s on 16 vCPUs (AMD EPYC).", "r²SCAN relaxation in a fixed cell, 4 runs (9 k-points): from 48 s (64 atoms, 5 steps) to 66 s (63 atoms, 6 steps) on 16 vCPUs (AMD EPYC), summing to 3.8 min.", "r²SCAN single point, 11 runs (63 atoms): from 26 s (9 k-points) to 4.8 min (9 k-points, spin-polarised) on 16 vCPUs (AMD EPYC), summing to 16 min.", "r²SCAN single point, 2 runs (16 atoms): 9 s (36 k-points) and 16 s (108 k-points) on 4 vCPUs (AMD EPYC).", "Together these used 5.5 vCPU-hours.", "Its runs, timed or not, include those on the perfect crystal, but not any shared ones behind its element's energy."]}}